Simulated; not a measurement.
{"title": "SH* → S* + H*, at the two atoms of one dimer (Si–SH and Si–H) on Si₀.₅Ge₀.₅(001)-2×1, strained to the lattice of Si (−2.0%)", "sort": "decomposition of an adsorbed fragment", "process": "epitaxy on Si₀.₅Ge₀.₅ from the vapour, or its doping, pretreatment or contamination", "equation": "SH* → S* + H*", "surface": "Si₀.₅Ge₀.₅(001)-2×1, strained to the lattice of Si (−2.0%): rows of dimers, eight to a cell. It is clean but for the reacting site. The site is the two atoms of one dimer (Si and Si), of which the first bears SH and the second H. In the equation, * marks a group on the surface.", "series": [{"series": "decomposition of an adsorbed fragment, as the reaction changes (crystal: Si₀.₅Ge₀.₅; face: (001)-2×1; cover of the other sites: none; site: the two atoms of one dimer; other atom's group: H; strain: that of growth on Si)", "what_changes": "the reaction", "here": "SH* → S* + H*, at the two atoms of one dimer (Si–SH and Si–H)"}, {"series": "decomposition of an adsorbed fragment, as the crystal changes (reaction: SH* → S* + H*; face: (001)-2×1; cover of the other sites: none; other atom's group: H; strain: that of growth on Si; at the two atoms of one dimer (Si–SH and Si–H))", "what_changes": "the crystal", "here": "Si₀.₅Ge₀.₅"}], "method": {"slab": "The slab has 7 atomic layers, and was built, before its strain, at the weighted mean of the r²SCAN+rVV10 lattice constants of Si and Ge. Its atoms are in one fixed random arrangement, apart from the site's, and other arrangements would give other values. Its lowest two layers are held, as is the underside's ending of H. The top's reconstruction and cover were chosen, and weren't tested against others. For this record DFT relaxed all but the 64 held atoms of the slab's 147 (Ge₅₅Si₅₇H₃₄S), in a periodic cell of 15.37 by 15.37 Å at 90° (2.36 nm²) that is 25 Å high.", "dft": "Plane-wave PAW DFT in our DFT code, with a cutoff of 510 eV (around which the plane waves fade out), the single k-point (0.25, 0.25), Gaussian smearing of 0.02 eV and a dipole correction. Structures were converged on r²SCAN+rVV10's own forces, to 0.03 eV/Å unless a doubt says otherwise, by our optimiser, in which a learned potential only chooses the next point. Each energy is then a single point with a search for lower electronic states, magnetic ones included. The values in HSE06-D3(BJ), rev-vdW-DF2 and RPBE are such single points on r²SCAN+rVV10's structures, and not those methods' own minima or saddles. RPBE has no dispersion term, so can put a state that dispersion binds, as it does a large adsorbed molecule, far too high.", "search": "Paths were searched with the potential PET-MAD (PET-MAD-S 1.6, learned from r²SCAN without spin), with D3(BJ) added. From 24 choices of reacting atoms it relaxed 96 poses with the bonds half made, tried to climb from 16 of them to saddles, and drove the bonds from 10 other starts, and found 17 paths, repeats included. The choices were of these sorts: the group's H moves to a surface Ge atom that is two bonds from its site, and its S atom bonds to a surface Ge atom that is bonded to its site; the group's H moves to a surface Ge atom that is two bonds from its site, and its S atom bonds to a surface Si atom that is bonded to its site; the group's H moves to a surface Ge atom that is two bonds from its site, and its S atom bonds to a surface Si atom that is two bonds from its site; the group's H moves to a surface Ge atom that is two bonds from its site, and its S atom bonds to a surface Si atom that is three or more bonds from its site; the group's H moves to a surface Ge atom that is two bonds from its site, and its S atom bonds to a surface Ge atom that is three or more bonds from its site; the group's H moves to a surface Si atom that is two bonds from its site, and its S atom bonds to a surface Ge atom that is bonded to its site; the group's H moves to a surface Si atom that is two bonds from its site, and its S atom bonds to a surface Si atom that is bonded to its site; the group's H moves to a surface Si atom that is two bonds from its site, and its S atom bonds to a surface Ge atom that is two bonds from its site; and 12 more. 4 of the lowest paths were then tried in DFT. The record gives one that runs downhill from the gas if there is one, and otherwise the lowest, preferring those without side reactions. Each saddle has a negative curvature in DFT, and was followed down on both sides. A lower path, or another reaction altogether, may exist.", "zero_point_terms": "They are harmonic, from the vibrations of 12 atoms at and around the reacting bonds, with all the others held. Each is for r²SCAN+rVV10's own states, and needn't suit a method whose value is between others.", "warnings": "The optimiser's points go through the program's interface for dynamics, which can warn of a trajectory's energy whenever the search jumps to an unrelated structure. A real change of electronic state at a given structure shows against its single point, and is then listed as a doubt."}, "known_errors": ["This sort of step missed our check against measurements. Against a barrier that we estimated from the measured lifetime of SiH₃ on Si(001) and an assumed prefactor, with zero-point terms added and the lowest of our mechanisms, r²SCAN+rVV10 was 0.34 eV too low (36% of its size). On the same structures the error was 0.34 eV (37%) in HSE06-D3(BJ), 0.53 eV (56%) in rev-vdW-DF2, 0.40 eV (43%) in RPBE.", "In 94 random steps of this kind, a second search with two to four times the tries found a path more than 0.1 eV lower, or one with no barrier, in 6, where barriers averaged 1.0 eV. Six slower ones hadn't ended, and neither search can find a mechanism that wasn't among its routes.", "On our structures, mostly of non-metals, VASP's single points repeated 133 of r²SCAN+rVV10's barriers to 0.008 eV on average (1% of their mean size), and 159 reaction energies to 0.012 eV (1%). A finer k-mesh moved such values by under 0.01 eV on average (under 1%), and by 0.17 eV at most.", "Energies are electronic ones, extrapolated to no smearing, with no zero-point, thermal or entropy terms and no spin–orbit coupling. They hold for this slab and coverage, and the slab's size wasn't varied for this case."], "doubts": ["Some of these results are doubtful; see the notes after them."], "reacting_bonds": {"site_and_mechanism": "the group's H moves to a surface Si atom that is two bonds from its site", "bonds_to_form": ["H147–Si15"], "bonds_to_break": ["S146–H147"]}, "outcome": "One saddle was found on the path.", "values": [{"quantity": "barrier", "definition": "The energy of the saddle less that of the surface before the step.", "eV": {"r²SCAN+rVV10": 0.63, "HSE06-D3(BJ)": 0.81, "rev-vdW-DF2": 0.58, "RPBE": 0.6}, "agreement": "The slab's 3 methods with dispersion span 0.23 eV, or 37% of r²SCAN+rVV10's value.", "zero_point_term_to_add_eV": {"r²SCAN+rVV10": -0.08}}, {"quantity": "reverse barrier", "definition": "The energy of the saddle less that of the path's end.", "eV": {"r²SCAN+rVV10": 0.45, "HSE06-D3(BJ)": 0.47, "rev-vdW-DF2": 0.39, "RPBE": 0.42}, "agreement": "The slab's 3 methods with dispersion span 0.08 eV, or 18% of r²SCAN+rVV10's value.", "zero_point_term_to_add_eV": {"r²SCAN+rVV10": -0.08}}, {"quantity": "reaction energy", "definition": "The energy of the path's end less that of the surface before the step. It's negative where the step releases energy. The product is the minimum in which this path ends, and may not be the lowest.", "eV": {"r²SCAN+rVV10": 0.17, "HSE06-D3(BJ)": 0.35, "rev-vdW-DF2": 0.18, "RPBE": 0.18}, "agreement": "The slab's 3 methods with dispersion agree on the sign, and span 0.18 eV, or 106% of r²SCAN+rVV10's value. RPBE, without dispersion, has the same sign as r²SCAN+rVV10.", "zero_point_term_to_add_eV": {"r²SCAN+rVV10": -0.01}}, {"quantity": "reaction energy to the lowest product found", "definition": "The same equation's energy, to the lowest product of a separate search over sites and conformers, which was built by rule and relaxed by DFT. No path to that product was calculated. This case's series take this value. Its route or site, before it relaxed: the group's S atom bridges to a Si atom of the next dimer along the row, and what it loses takes that dimer's other atom. In it Si15 is bonded to S146, Si27, Ge16 and Si31; Ge16 is bonded to H147, Ge28, Si15 and Ge32; S146 is bonded to Si15 and Si11; H147 is bonded to Ge16.", "eV": {"r²SCAN+rVV10": -0.38, "HSE06-D3(BJ)": -0.26, "rev-vdW-DF2": -0.33, "RPBE": -0.28}, "agreement": "The slab's 3 methods with dispersion agree on the sign, and span 0.12 eV, or 32% of r²SCAN+rVV10's value. RPBE, without dispersion, has the same sign as r²SCAN+rVV10."}], "rate_constants": {"about": "log₁₀ of rates in s⁻¹ over one saddle at one site, by harmonic transition-state theory. Each takes its method's energies, and r²SCAN+rVV10's quantum vibrations of the atoms that the zero-point terms cover, with those under 50 cm⁻¹ raised to that. The spread is that of the methods with dispersion. It isn't the whole error, since tunnelling, other paths, anharmonic motion and the other atoms' entropy are left out. None is given where a barrier is too low for the theory, or from a molecule that the method binds by under 3kT. They haven't been checked against measurements, and aren't rates of growth or etching.", "tables": [{"of": "From the surface before the step over the saddle.", "rates": [{"celsius": 400, "log10_per_second": {"r²SCAN+rVV10": 8.2, "HSE06-D3(BJ)": 6.8, "rev-vdW-DF2": 8.6, "RPBE": 8.4}, "spread_in_decades": 1.8}, {"celsius": 600, "log10_per_second": {"r²SCAN+rVV10": 9.2, "HSE06-D3(BJ)": 8.1, "rev-vdW-DF2": 9.5, "RPBE": 9.3}, "spread_in_decades": 1.4}, {"celsius": 800, "log10_per_second": {"r²SCAN+rVV10": 9.8, "HSE06-D3(BJ)": 8.9, "rev-vdW-DF2": 10.0, "RPBE": 9.9}, "spread_in_decades": 1.1}, {"celsius": 1000, "log10_per_second": {"r²SCAN+rVV10": 10.2, "HSE06-D3(BJ)": 9.5, "rev-vdW-DF2": 10.4, "RPBE": 10.3}, "spread_in_decades": 0.9}]}, {"of": "Backwards from the path's end over the saddle.", "rates": [{"celsius": 400, "log10_per_second": {"r²SCAN+rVV10": 9.6, "HSE06-D3(BJ)": 9.5, "rev-vdW-DF2": 10.1, "RPBE": 9.9}, "spread_in_decades": 0.6}, {"celsius": 600, "log10_per_second": {"r²SCAN+rVV10": 10.3, "HSE06-D3(BJ)": 10.2, "rev-vdW-DF2": 10.7, "RPBE": 10.5}, "spread_in_decades": 0.5}, {"celsius": 800, "log10_per_second": {"r²SCAN+rVV10": 10.7, "HSE06-D3(BJ)": 10.7, "rev-vdW-DF2": 11.0, "RPBE": 10.9}, "spread_in_decades": 0.3}, {"celsius": 1000, "log10_per_second": {"r²SCAN+rVV10": 11.0, "HSE06-D3(BJ)": 11.0, "rev-vdW-DF2": 11.3, "RPBE": 11.2}, "spread_in_decades": 0.3}]}]}, "notes": ["The search met a form of the surface 0.06 eV below the one that it began from, and energies count from the lower. A state that doesn't share that form may be too high by about as much.", "Some of this surface's bare mixed dimers have Si up, as a row's tilts were started alternating. ", "HSE06-D3(BJ)'s values are less sure, since the program warned of the surface before the step, the path's start, the saddle and the path's end (dispersion reference change)."], "states": {"about": "All of these are r²SCAN+rVV10's, unless a key names another method. An atom's number is its place in the cell, and a bonded neighbour is any atom within about 1.3 times the sum of the covalent radii, which at a saddle can be a mere contact. Energies count from the surface before the step, with any arriving gas far away. An imaginary wavenumber is from DFT's curvature along a direction that the optimiser's model gave, so its size is a lower limit. Stiff vibrations are the harmonic ones above 1300 cm⁻¹, of the atoms around the reacting bonds alone. Bader's charges are left out where their basins were doubtful, and on a slab with covalent bonds between like atoms, where their signs can mislead. Löwdin's are on another scale, and are too positive by the electrons that their orbitals miss, as their mean shows. A slab's gap and edges are those of the whole thin slab at its k-points, surface states and underside included, so they aren't the material's own. Those points omit Γ, so they can overstate even the slab's gap, and serve only to compare states. The dipole is the whole cell's, and is positive where its positive end is on top.", "in_order": [{"state": "the surface before the step", "is": "a minimum", "energy_eV": 0.0, "lengths_Å": {"H147–Si15": 3.02, "S146–H147": 1.35}, "stiff_vibrations_per_cm": [2175, 2587], "bonded_neighbours_Å": {"Si11": "S146 2.15, Si27 2.35, Si12 2.40, Ge23 2.39", "Si15": "Si31 2.37, Si27 2.39, Ge16 2.39", "Si27": "Si43 2.34, Si11 2.35, Si15 2.39, Ge42 2.41", "S146": "H147 1.35, Si11 2.15", "H147": "S146 1.35"}, "loewdin_charges_e": {"Si11": 0.28, "Si15": -0.14, "Si27": 0.07, "S146": -0.22, "H147": 0.16, "mean of all atoms": 0.04}, "gap_eV": {"r²SCAN+rVV10": 0.81, "HSE06-D3(BJ)": 1.19}, "band_edges_from_the_vacuum_eV": {"r²SCAN+rVV10": {"highest_filled": -5.26, "lowest_empty": -4.45}, "HSE06-D3(BJ)": {"highest_filled": -5.41, "lowest_empty": -4.22}}, "dipole_e_Å": -0.22}, {"state": "the path's start", "is": "a minimum", "energy_eV": 0.0, "lengths_Å": {"H147–Si15": 3.02, "S146–H147": 1.35}, "stiff_vibrations_per_cm": [2175, 2587], "bonded_neighbours_Å": {"Si11": "S146 2.15, Si27 2.35, Si12 2.40, Ge23 2.39", "Si15": "Si31 2.37, Si27 2.39, Ge16 2.39", "Si27": "Si43 2.34, Si11 2.35, Si15 2.39, Ge42 2.41", "S146": "H147 1.35, Si11 2.15", "H147": "S146 1.35"}, "loewdin_charges_e": {"Si11": 0.28, "Si15": -0.14, "Si27": 0.07, "S146": -0.22, "H147": 0.16, "mean of all atoms": 0.04}, "gap_eV": {"r²SCAN+rVV10": 0.81, "HSE06-D3(BJ)": 1.19}, "dipole_e_Å": -0.22}, {"state": "the saddle", "is": "a saddle", "energy_eV": 0.63, "lengths_Å": {"H147–Si15": 1.65, "S146–H147": 1.92}, "angles_deg": {"S146–H147–Si15": 145}, "imaginary_wavenumber_per_cm": 689, "stiff_vibrations_per_cm": [2177], "bonded_neighbours_Å": {"Si11": "S146 2.07, Si27 2.35, Si12 2.40, Ge23 2.44", "Si15": "H147 1.65, Si27 2.35, Si31 2.37, Ge16 2.40", "Si27": "Si43 2.31, Si15 2.35, Si11 2.35, Ge42 2.39", "S146": "Si11 2.07", "H147": "Si15 1.65"}, "loewdin_charges_e": {"Si11": 0.31, "Si15": 0.05, "Si27": 0.05, "S146": -0.39, "H147": 0.05, "mean of all atoms": 0.04}, "gap_eV": {"r²SCAN+rVV10": 0.75, "HSE06-D3(BJ)": 1.13}, "dipole_e_Å": -0.43}, {"state": "the path's end", "is": "a minimum", "energy_eV": 0.17, "lengths_Å": {"H147–Si15": 1.49, "S146–H147": 3.69}, "stiff_vibrations_per_cm": [2173, 2199], "bonded_neighbours_Å": {"Si11": "S146 2.01, Si27 2.37, Si12 2.43, Ge23 2.42", "Si15": "H147 1.49, Si31 2.34, Si27 2.34, Ge16 2.43", "Si27": "Si15 2.34, Si43 2.35, Si11 2.37, Ge42 2.40", "S146": "Si11 2.01", "H147": "Si15 1.49"}, "loewdin_charges_e": {"Si11": 0.35, "Si15": 0.21, "Si27": 0.03, "S146": -0.5, "H147": -0.01, "mean of all atoms": 0.04}, "gap_eV": {"r²SCAN+rVV10": 0.42, "HSE06-D3(BJ)": 0.82}, "dipole_e_Å": -0.61}]}, "structures": {"about": "Positions in Å of the reacting groups and the atoms that hold them, with the vacuum along +z. The slab is periodic in its plane, so two bonded atoms may be printed a cell apart. The minima and saddles are r²SCAN+rVV10's.", "the path's start": "Si11 8.34 7.76 15.27; Si12 10.75 7.74 15.33; Si15 8.23 11.51 15.55; Ge16 10.51 11.59 14.86; Ge23 7.81 5.70 14.18; Si27 7.85 9.70 14.04; Si31 7.83 13.32 14.06; Ge42 5.77 9.63 12.84; Si43 9.58 9.63 12.46; S146 7.43 7.83 17.22; H147 7.54 9.17 17.33", "the saddle": "Si11 8.36 7.89 15.40; Si12 10.76 7.74 15.34; Si15 8.27 11.41 15.37; Ge16 10.62 11.55 14.86; Ge23 7.79 5.80 14.29; Si27 7.87 9.63 13.89; Si31 7.77 13.34 14.10; Ge42 5.76 9.62 12.79; Si43 9.63 9.64 12.39; S146 7.66 8.60 17.22; H147 7.86 10.43 16.64", "the path's end": "Si11 8.30 7.78 15.51; Si12 10.72 7.73 15.37; Si15 8.34 11.52 15.24; Ge16 10.74 11.57 14.86; Ge23 7.82 5.78 14.23; Si27 7.81 9.58 14.04; Si31 7.79 13.42 14.00; Ge42 5.75 9.61 12.82; Si43 9.56 9.64 12.48; S146 7.51 7.96 17.35; H147 7.99 11.56 16.68"}, "notes_on_the_results": {"doubts": ["The program warned of the lowest product in HSE06-D3(BJ) (dispersion reference change)."]}, "run_times": ["relaxations with the learned potential PET-MAD and D3(BJ) (147 atoms): 44 s on 8 vCPUs (AMD EPYC).", "r²SCAN+rVV10 relaxation in our DFT code, with the learned potential PET-MAD choosing the steps, 17 runs (147 to 149 atoms): 66 to 700 s each on 16 vCPUs (AMD EPYC, Intel Xeon).", "r²SCAN+rVV10 single point in our DFT code, with a search for lower electronic states, 27 runs (147 atoms): 136 to 1,098 s each on 16 vCPUs (AMD EPYC, AMD EPYC 9755, Intel Xeon).", "search for the step's paths with the learned potential PET-MAD and D3(BJ) (147 atoms): 2,705 s on 16 vCPUs (AMD EPYC).", "r²SCAN+rVV10 search for saddles and their ends in our DFT code, with the learned potential PET-MAD choosing the steps, 2 runs (147 atoms): 2,987 to 5,190 s each on 16 vCPUs (AMD EPYC).", "rev-vdW-DF2 single point in our DFT code, with a search for lower electronic states, 3 runs (147 atoms): 88 to 147 s each on 16 vCPUs (AMD EPYC).", "RPBE single point in our DFT code, with a search for lower electronic states, 3 runs (147 atoms): 86 to 109 s each on 16 vCPUs (AMD EPYC).", "HSE06-D3(BJ) single point in our DFT code, with a search for lower electronic states, 2 runs (147 atoms): 33 to 39 s each on one H100.", "rev-vdW-DF2 single points on 4 structures in our DFT code, with a search for lower electronic states (147 atoms): 789 s on 16 vCPUs (AMD EPYC).", "RPBE single points on 4 structures in our DFT code, with a search for lower electronic states (147 atoms): 733 s on 16 vCPUs (AMD EPYC).", "HSE06-D3(BJ) single points on 4 structures in our DFT code, with a search for lower electronic states (147 atoms): 194 s on one H100.", "r²SCAN+rVV10 force constants by finite differences in our DFT code, 6 runs (147 atoms): 1,159 to 6,112 s each on 16 vCPUs (AMD EPYC, Intel Xeon).", "search for the lowest product with the learned potential PET-MAD and D3(BJ) (147 atoms): 445 s on 16 vCPUs (AMD EPYC).", "HSE06-D3(BJ) single point in our DFT code, with a search for lower electronic states (147 atoms): 1,020 s on 16 vCPUs (AMD EPYC)."]}